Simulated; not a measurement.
{"formula": "Sr2ScReO6", "space_group": "P2_1/c", "property": "effective masses", "method": {"name": "r²SCAN without spin–orbit coupling or phonons, as the bare bands' conductivity masses, averaged over each edge's carriers at 300 K", "program": "The DFT code and BoltzTraP2 26.3.1"}, "notes": ["A carrier's mass is the harmonic mean over directions.", "The distance to the next band is the least at one k-point, among the states within 0.1 eV of the edge.", "The masses are averaged over magnetic domains.", "Spin–orbit coupling on its heavy atoms can change the masses markedly.", "The moments are held in their order, which a real crystal may have lost at 300 K. Another order, even of nearly the same energy, can halve or double a heavy mass.", "The magnetic cell is 4 times as large as the crystal's primitive cell. That folds the bands, so the next band can be the same one, brought from another wavevector.", "The remaining notes are on the crystal's structure and ground state.", "The magnetic orders were compared without spin–orbit coupling, which is strong on Re, and can change which is lowest.", "r²SCAN can choose the wrong magnetic order, or give one to a crystal that really has none."], "caution": "Some of these results are doubtful; see the notes after them.", "values": {"electron_mass_mₑ": 3.1, "electron_masses_by_direction_mₑ": {"at 22° from the normal to the bc plane": 1.5, "along b": 4.1, "at 2° from [10−1]": 14}, "electron_density_of_states_mass_mₑ": 4.9, "effective_density_of_conduction_states_at_300_K_per_cm3": 2.7e+20, "distance_to_the_next_conduction_band_of_its_spin_eV": 0.02, "hole_mass_mₑ": 5.1, "hole_masses_by_direction_mₑ": {"at 3° from a": 2.9, "along b": 4.4, "at 3° from the normal to the ab plane": 39}, "hole_density_of_states_mass_mₑ": 8.2, "effective_density_of_valence_states_at_300_K_per_cm3": 5.9e+20, "distance_to_the_next_valence_band_of_its_spin_eV": 0.0}, "structure": {"cell": {"a": 5.703, "b": 5.668, "c": 9.771, "beta": 125.72}, "sites": [["Sr", "4e", 0.2457, 0.0107, 0.7501], ["Sc", "2a", 0, 0, 0], ["Re", "2d", 0.5, 0, 0.5], ["O", "4e", 0.2113, 0.2326, 0.4706], ["O", "4e", 0.3136, 0.0027, 0.2596], ["O", "4e", 0.2453, 0.7456, 0.4721]], "relaxed_in": "r²SCAN", "starting_structure": "a calculated one from the Open Quantum Materials Database"}, "ground_state": {"method": "r²SCAN", "program": "dft", "energy_above_hull_meV_per_atom": 0, "magnetic_order": "antiferromagnetic"}, "notes_on_the_results": {"notes": ["The gap of these bands, 0.17 eV, is well under HSE06's, 1.32, but HSE06 can overstate the gaps of such compounds, so either may be the nearer.", "The real crystal may be a metal, without these band edges.", "The remaining notes are on the crystal's structure and ground state.", "In its magnetic order, a distortion shifts atoms by up to 0.01 Å, which is averaged out in the structure that is given.", "The ground state's band edges weren't searched for again with spin–orbit coupling, so its gap with that may be too wide.", "Without a U, the gap in r²SCAN of a compound with moments on an open d shell can be several times too narrow."], "on_the_method": {"known_error": "We have no test on magnets or on bands as narrow as its electrons' and holes', whose masses depend strongly on the functional, and whose real carriers often hop as small polarons."}}, "run_times": {"this_property": ["r²SCAN single point with band energies, 11 runs (80 atoms, 48 k-points, spin-polarised): from 1.8 min (bands at 1 k-point) to 18 min (bands at 132 k-points) on 16 vCPUs, summing to 82 min.", "BoltzTraP2, band interpolation and Boltzmann transport (80 atoms, 24 bands, 629 irreducible k-points): 20 s on 4 vCPUs (Intel Xeon).", "Together these used 22 vCPU-hours."]}}